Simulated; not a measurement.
{"guest": "Si", "face": "Ru(0001)", "about": "Si in place of Ru, from the face inwards. That bears on whether it gathers at the face of a growing film of Ru, or is buried in it. The face was cut from the crystal with a = 2.71, c = 4.28 Å.", "method": "Plane-wave PAW DFT in VASP 6.6.1, with its usual datasets at 450 eV. rev-vdW-DF2 made the structures, from the proposals of the learned potential PET-MAD. RPBE, BEEF-vdW and r²SCAN+rVV10 are single points on those, with all lengths scaled to each one's own lattice. The face is an ideal one, in a small cell with no other defect, and energies are electronic unless they say otherwise. The slab is Ru54, 10.6 Å thick with its lowest 18 atoms held, in a cell of 0.57 nm² by 24.2 Å. Its k-mesh is 3×3 for structures and 4×4 shifted for energies, which are extrapolated from a Gaussian smearing of 0.2 eV, and have a dipole correction. The slab's runs have no spin, and each state was tested for a magnet from one start in rev-vdW-DF2. Against rev-vdW-DF2's, lengths are +0.9% in RPBE, +0.8% in BEEF-vdW, -0.3% in r²SCAN+rVV10. The guest is counted from solid Si, and the atom that it replaces from solid Ru.", "search": "One Ru atom was replaced in each of 3 of its planes. At each site, PET-MAD relaxed 32 starts up to 1.5 Å off the site, and DFT the lowest one or two that stayed within 2.4 Å of it and left the other atoms on theirs. Any structure in which whole planes of the film had slid was set aside, even if lower, since these values are for the unfaulted film. The guest may be lower between the atoms, on top of the face, or where a neighbour has filled the site, none of which is sought here, and nor is any barrier.", "known_errors": ["Our check against measurements, mostly quoted ones, had only lone atoms in pure metals, with no halogen and only two on a lattice site. It added the interstitials' zero-point energies. For the deepest H's energy against the enthalpy of solution in the bulk, in 14 cases (H), rev-vdW-DF2 was off by a mean 0.11 eV (24% of their mean size), and by 21% in the changes between them, which met our mark. The first figure is 42% in RPBE, 52% in BEEF-vdW and 23% in r²SCAN+rVV10. For the face's state against the deepest, beside the enthalpy of segregation, in 15 cases (C, S, Si and H), rev-vdW-DF2 was off by a mean 0.29 eV (23% of their mean size), and by 56% in the changes between them, which missed our mark. The first figure is 25% in RPBE, 25% in BEEF-vdW and 30% in r²SCAN+rVV10. Those on a lattice site were off by 0.70 eV (50%) and 0.75 eV (79%), against measurements that we had marked beforehand as weak.", "In random samples, the differences between a case's states and tops moved by a mean 0.01 eV (1% of their mean size) and at most 0.10 eV, in 174 cases, with two more k-points each way in rev-vdW-DF2. Lone atoms' formation energies then moved by a mean 0.01 eV (1% of their mean size) and at most 0.14 eV, in 171 cases. The Bader charges' grid wasn't tested.", "Our DFT code, a second code with its own datasets, differed on the energies between states and tops by a mean 0.02 eV (1% of their mean size) and at most 0.14 eV, in 122 cases, and in r²SCAN+rVV10 by a mean 0.02 eV (1% of their mean size) and at most 0.15 eV, in 122 cases. It didn't repeat the formation energies.", "On lattice sites, a larger slab moved those differences in rev-vdW-DF2 by a mean 0.11 eV (13% of their mean size) and at most 0.53 eV, in 18 cases, and the formation energies by a mean 0.09 eV (5% of their mean size) and at most 0.59 eV, in 20 cases.", "Between the atoms, a larger slab moved those differences in rev-vdW-DF2 by a mean 0.08 eV (4% of their mean size) and at most 0.37 eV, in 9 cases, and the formation energies by a mean 0.05 eV (4% of their mean size) and at most 0.20 eV, in 9 cases.", "With three times the starts, on the same potential, 1 of 119 states and 1 of 15 tops were new or over 0.05 eV lower."], "sites": [{"site_under_the_outermost_atoms_Å": 0.0, "the_guest_lies": "in the site", "formation_energy_eV": {"rev-vdW-DF2": -1.58, "RPBE": -1.51, "BEEF-vdW": -1.52, "r²SCAN+rVV10": -1.71, "range": "0.20 eV, 13% of their mean size", "signs": "agree"}, "energy_over_that_at_4.2_Å_eV": {"rev-vdW-DF2": -1.31, "RPBE": -1.17, "BEEF-vdW": -1.15, "r²SCAN+rVV10": -1.36, "range": "0.21 eV, 17% of their mean size", "signs": "agree"}, "in_rev-vdW-DF2": {"move_off_the_site_Å": 0.04, "height_over_the_clean_face's_outermost_atoms_Å": -0.04, "nearest_neighbours_Å": {"Ru": [2.58, 2.58, 2.58, 2.75, 2.75, 2.75, 2.75, 2.75, 2.75]}, "bader_charge_e": 0.18, "largest_move_of_a_film_atom_Å": 0.04, "it_and_its_neighbours_Å": "Si 0.00 0.00 -0.04; Ru 1.35 0.78 -2.09; Ru -1.35 0.78 -2.09; Ru 0.00 -1.56 -2.09; Ru 1.37 2.38 0.01; Ru 2.75 0.00 0.01; Ru -1.38 2.38 0.01; Ru 1.37 -2.38 0.01; Ru -2.75 0.00 0.01; Ru -1.37 -2.38 0.01"}}, {"site_under_the_outermost_atoms_Å": 2.1, "the_guest_lies": "in the site", "formation_energy_eV": {"rev-vdW-DF2": -0.57, "RPBE": -0.66, "BEEF-vdW": -0.68, "r²SCAN+rVV10": -0.72, "range": "0.15 eV, 23% of their mean size", "signs": "agree"}, "energy_over_that_at_4.2_Å_eV": {"rev-vdW-DF2": -0.3, "RPBE": -0.32, "BEEF-vdW": -0.32, "r²SCAN+rVV10": -0.37, "range": "0.07 eV, 21% of their mean size", "signs": "agree"}, "in_rev-vdW-DF2": {"move_off_the_site_Å": 0.02, "height_over_the_clean_face's_outermost_atoms_Å": -2.07, "nearest_neighbours_Å": {"Ru": [2.55, 2.55, 2.55, 2.62, 2.62, 2.62, 2.74, 2.74, 2.74, 2.74, 2.74, 2.74]}, "bader_charge_e": 0.56, "largest_move_of_a_film_atom_Å": 0.05, "it_and_its_neighbours_Å": "Si 0.00 0.00 -2.07; Ru -1.34 -0.78 -0.05; Ru 1.34 -0.78 -0.05; Ru 0.00 1.55 -0.05; Ru 1.35 -0.78 -4.18; Ru -1.35 -0.78 -4.18; Ru 0.00 1.56 -4.18; Ru 1.36 -2.38 -2.06; Ru 2.74 0.01 -2.06; Ru -1.36 -2.38 -2.06; Ru 1.38 2.37 -2.06; Ru -1.38 2.37 -2.06; Ru -2.74 0.01 -2.06"}}, {"site_under_the_outermost_atoms_Å": 4.2, "the_guest_lies": "in the site", "formation_energy_eV": {"rev-vdW-DF2": -0.27, "RPBE": -0.34, "BEEF-vdW": -0.36, "r²SCAN+rVV10": -0.35, "range": "0.09 eV, 27% of their mean size", "signs": "agree"}, "in_rev-vdW-DF2": {"move_off_the_site_Å": 0.03, "height_over_the_clean_face's_outermost_atoms_Å": -4.22, "nearest_neighbours_Å": {"Ru": [2.64, 2.64, 2.64, 2.65, 2.65, 2.65, 2.74, 2.74, 2.74, 2.74, 2.74, 2.74]}, "bader_charge_e": 0.33, "largest_move_of_a_film_atom_Å": 0.03, "it_and_its_neighbours_Å": "Si 0.00 0.00 -4.22; Ru 1.34 0.78 -6.36; Ru 0.00 -1.55 -6.36; Ru -1.35 0.78 -6.36; Ru 1.33 0.77 -2.06; Ru 0.00 -1.54 -2.06; Ru -1.34 0.77 -2.06; Ru 2.74 -0.01 -4.19; Ru 1.36 2.38 -4.19; Ru 1.38 -2.36 -4.19; Ru -1.36 2.38 -4.19; Ru -2.74 -0.01 -4.19; Ru -1.38 -2.36 -4.19"}}], "run_times": ["rev-vdW-DF2 single points on a crystal at several volumes in VASP, 2 runs (2 atoms): 370 to 395 s each on 16 vCPUs (AMD EPYC).", "RPBE single points on a crystal at several volumes in VASP, 2 runs (2 atoms): 23 to 45 s each on 16 vCPUs (AMD EPYC).", "BEEF-vdW single points on a crystal at several volumes in VASP, 2 runs (2 atoms): 384 to 395 s each on 16 vCPUs (AMD EPYC).", "r²SCAN+rVV10 single points on a crystal at several volumes in VASP, 2 runs (2 atoms): 132 to 367 s each on 16 vCPUs (AMD EPYC).", "a search with the learned potential PET-MAD, 4 runs (54 atoms): 39 to 58 s each on 16 vCPUs (AMD EPYC).", "rev-vdW-DF2 relaxation of a slab in VASP, with the learned potential PET-MAD choosing the steps, 5 runs (54 atoms): 911 to 1,569 s each on 16 vCPUs (AMD EPYC).", "rev-vdW-DF2 single point on a slab in VASP, with Bader's charges by critic2, 4 runs (54 atoms): 481 to 922 s each on 16 vCPUs (AMD EPYC, Intel Xeon).", "RPBE, BEEF-vdW and r²SCAN+rVV10 single points on a slab in VASP, 4 runs (54 atoms): 3,150 to 7,764 s each on 16 vCPUs (AMD EPYC, Intel Xeon).", "rev-vdW-DF2 test for spin in VASP, 4 runs (54 atoms): 1,372 to 2,781 s each on 16 vCPUs (AMD EPYC)."]}